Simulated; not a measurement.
{"formula": "Rb2CaZnF6", "space_group": "Fm-3m", "property": "refractive index and optical absorption", "method": {"name": "r²SCAN by independent particles, moved to HSE06's gap, without excitons, local fields, phonons or spin–orbit coupling", "program": "dft", "known_error": "In our tests on 54 crystals with direct gaps over 1.2 eV, it missed the refractive index measured below the gap by 3% on average, while Abbe numbers were about a quarter too high, and absorption near the edge was often only half the measured."}, "notes": ["The onsets rest on HSE06's gap, which is too narrow in such halides, and leave out excitons, which lower a real edge and so take back part of that error. In our tests on five, that gap lay from 1.5 eV under the measured edge of absorption to 0.3 above it.", "The remaining notes are on the crystal's structure and ground state.", "The gap of a halide in r²SCAN is typically 25 to 35% too narrow, by our tests."], "structure": {"cell": {"a": 8.54}, "sites": [["Rb", "8c", 0.25, 0.25, 0.25], ["Ca", "4a", 0, 0, 0], ["Zn", "4b", 0.5, 0.5, 0.5], ["F", "24e", 0.2613, 0, 0]], "relaxed_in": "r²SCAN", "starting_structure": "a calculated one from the Alexandria database"}, "values": {"refractive_index_at_long_wavelengths": 1.47, "electronic_permittivity": 2.15, "refractive_index_at_589_nm": 1.47, "abbe_number": 110, "onset_of_direct_absorption_at_1_per_μm_eV": 8.95, "onset_above_band_gap_eV": 0.95, "onset_of_direct_absorption_at_10_per_μm_eV": 9.66, "direct_absorption_at_589_nm_per_μm": 0, "efficiency_of_an_ideal_solar_cell_0.5_μm_thick_by_direct_absorption_percent": 0.0}, "ground_state": {"method": "r²SCAN", "program": "dft", "energy_above_hull_meV_per_atom": 0, "magnetic_order": "none"}, "notes_on_the_results": {"notes": ["Every transition is moved up by 1.70 eV, which makes the least direct gap 8.37 eV, as in HSE06. The band gap in HSE06 is 8.00 eV, and without phonons nothing is absorbed between the two.", "The transition across r²SCAN's least direct gap, at Γ, is forbidden or nearly so: its Kane energy 2|p|²/m is under 0.01 eV. The first transition at that point whose mean Kane energy is 1 eV or more lies 0.86 eV higher.", "Direct absorption that is under 1 per μm, but can still matter in a thick piece, begins at the least direct gap of 8.37 eV.", "Up to 15 eV, the mean ε₂, smoothed by 0.1 eV, has peaks of 1.8 at 11.1 eV, 3.5 at 12.2 eV and 2.0 at 13.6 eV."]}, "run_times": {"this_property": ["HSE06 single point with band energies (10 atoms, 3×3×3 k-mesh, bands at 4 k-points): 9 s on 16 vCPUs (AMD EPYC).", "r²SCAN single point with independent-particle optics (10 atoms, 5×5×5 k-mesh, 84 bands, k·p interpolation between the k-points): 30 s on 4 vCPUs (AMD EPYC).", "r²SCAN single point with independent-particle optics (10 atoms, 5×5×5 k-mesh, 1 k-point for the optics, 30 empty bands): 7 s on 4 vCPUs (AMD EPYC).", "Together these used 4.9 vCPU-minutes."]}}